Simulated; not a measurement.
{"material": "amorphous SiO₂/largely crystalline HfO₂ with an oxide layer of 75% Nb and 25% Ba", "family": "dipole layers between amorphous silica and largely crystalline hafnia", "design": {"dopant": "Nb", "codopant": "Ba", "share": 25}, "added_cations_1e14_per_cm2": {"Ba": 1.81, "Nb": 5.44}, "method": "Learned potentials made this structure. NEP89 quenched the two films, and PET-MAD relaxed them, and then, with every mass set to 25 u, melted the middle of the stack at 5000 K, held it at 3200 K for 4.5 ps, cooled it to 1400 K in 9 ps and then to 100 K, and relaxed it. r²SCAN at 500 eV (PAW, Γ point, dipole correction) then relaxed it for up to 12 steps, towards 0.12 eV/Å. Atoms tagged 0 stayed where the potentials put them, and those tagged 2 moved as one body. The undoped stacks' and crystalline oxides' values were calculated beforehand in the DFT code, with the same PAW files. A threshold shift is the vacuum step of a blank, which is the same stack with a layer of HfO₂, less this stack's.", "check_against_measurements": "This method missed its check: for six elements, differences between mean shifts were 0.32 V off, where 0.25 was allowed and predicting no change gives 0.44. That supports a large change's direction, and not its size. The other quantities are unchecked. No measured shift was compared for Ba. No measured shift was compared for Nb.", "limits": "There is no silicon channel, gate metal or fixed charge, and the layer was put at the interface by hand. The potentials have no explicit long-range electrostatics. PET-MAD's energies favour large dipoles more than r²SCAN's do, so it probably exaggerates differences between layers. The slab's free faces can set its gap. The melt's height is fixed by an assumed volume for each oxide, which the added thickness mostly repeats.", "note": "This is one small glass. Its step scatters from glass to glass by 0.6 to 1.2 V, depending on the layer, so only the mean of many is a prediction. A state's shares are as the DFT code divides it among the atoms, and another division would give other shares.", "zero_of_the_shifts": "The blank only adds HfO₂ to HfO₂, which should shift nothing, yet its vacuum step lies 0.26 ± 0.05 V from that of the stack with no layer, for an unknown cause. So the zero of these shifts is unsure by about that much, and those from the blank were mostly more negative than the measured ones.", "threshold_shift_of_all_cells_V": {"mean": -0.672, "standard_error": 0.066, "cells": 127, "mean_from_the_stack_with_no_layer": -0.406}, "r2SCAN": {"vacuum_step_hafnia_less_silica_eV": -2.214, "slab_gap_eV": 2.696, "highest_filled_state_shares": {"O": 0.95, "Si": 0.04, "Hf": 0.0, "Nb": 0.0, "Ba": 0.01}, "lowest_empty_state_shares": {"O": 0.32, "Si": 0.0, "Hf": 0.08, "Nb": 0.59, "Ba": 0.0}, "threshold_shift_V": 0.392, "largest_force_left_eV_per_angstrom": 0.052, "dopants": {"Ba": {"effective_coordination_number": 4.38, "oxygen_bond_angstrom": 2.675, "share_of_its_oxygens_on_Si": 0.44, "share_of_its_oxygens_on_Hf": 0.33}, "Nb": {"effective_coordination_number": 4.67, "oxygen_bond_angstrom": 1.929, "share_of_its_oxygens_on_Si": 0.03, "share_of_its_oxygens_on_Hf": 0.83}}, "Si_O_Si_bridges": 47, "oxygens_on_one_Si": 3, "O_O_bonds": 0}, "structure_from_the_learned_potentials": {"cell_angstrom": [10.5, 10.5, 30.0], "elements": "O O Si O O O O O O Si Si Si Si O O Si O Si O O O Si Si O O Si O O Si O O O O Si O Si Si O O Si O O O O O O O O Si O O O Si O O O O Si Si Si Si O Si Si O O O O O Si O O Hf O O Hf O Hf Hf O O O Hf Hf O O Hf O Hf O Hf O O O Hf O Hf O O O O O Hf O O O O O O O O O O O O O O O O Hf O O Hf Hf O O O Hf O O Hf Hf O O O Hf O O Hf Hf O Hf Hf Hf O Nb O O Ba O O O O Nb O O Nb O O Nb O O O O O O Nb Nb Ba", "tags": "1100100101001000111011101110101010011110011010010110010101100001001110102121212121212111222222121111122122221112111121111112112222112222122121221111111111111111111111111", "positions_angstrom": [[0.236, 3.443, 13.206], [4.455, 8.237, 10.048], [0.344, 5.976, 6.315], [9.718, 9.804, 5.504], [3.64, 2.01, 9.932], [4.152, 6.838, 8.002], [7.251, 0.693, 5.388], [3.75, 6.139, 11.864], [0.529, 8.757, 7.623], [8.196, 0.923, 10.596], [0.458, 9.596, 8.995], [3.5, 6.407, 6.575], [7.106, 7.467, 12.611], [6.832, 5.11, 6.865], [0.654, 3.058, 8.047], [5.507, 4.121, 6.734], [7.067, 0.007, 9.835], [9.517, 8.812, 11.352], [7.988, 5.688, 9.252], [6.113, 8.684, 8.008], [0.719, 2.683, 10.653], [4.517, 3.38, 9.658], [8.646, 5.897, 10.742], [4.323, 5.068, 6.118], [0.458, 9.076, 12.234], [1.874, 9.539, 11.575], [7.428, 1.821, 11.695], [5.189, 3.599, 8.242], [0.124, 2.074, 9.266], [5.562, 2.706, 5.862], [7.373, 6.129, 11.748], [8.28, 10.356, 7.591], [6.141, 2.966, 13.609], [6.818, 10.139, 8.275], [4.544, 0.043, 5.472], [3.352, 1.79, 11.54], [2.945, 4.82, 11.348], [4.782, 1.322, 12.15], [9.619, 9.119, 9.718], [5.759, 1.071, 6.025], [3.595, 9.379, 7.622], [5.571, 7.926, 12.4], [5.617, 3.462, 10.87], [9.48, 6.137, 7.245], [1.377, 5.133, 11.56], [8.721, 3.647, 7.596], [3.735, 7.748, 5.613], [1.736, 9.31, 9.978], [0.486, 8.895, 5.988], [9.025, 1.869, 9.555], [9.657, 7.116, 11.033], [1.92, 6.02, 6.793], [4.563, 8.34, 8.426], [9.377, 4.497, 11.1], [1.916, 9.595, 5.544], [6.447, 6.233, 17.367], [0.292, 7.362, 5.419], [4.216, 7.697, 11.569], [5.998, 2.437, 12.108], [8.717, 0.44, 6.12], [3.476, 9.358, 5.994], [0.119, 4.393, 5.837], [10.071, 3.192, 6.831], [0.262, 3.91, 11.69], [9.642, 1.796, 6.118], [0.574, 0.648, 8.619], [8.176, 2.659, 19.117], [2.232, 0.64, 11.901], [3.436, 4.585, 9.836], [8.234, 5.179, 7.732], [9.253, 0.118, 11.507], [5.866, 0.78, 7.621], [6.586, 5.908, 23.085], [6.695, 1.121, 17.344], [4.837, 7.022, 22.794], [3.032, 6.753, 19.142], [6.584, 4.535, 24.557], [4.691, 4.098, 20.518], [1.338, 3.245, 24.185], [6.827, 5.698, 20.829], [3.088, 4.536, 24.556], [8.232, 7.791, 19.258], [8.337, 8.495, 24.181], [8.319, 9.419, 20.526], [1.34, 9.75, 22.598], [3.101, 3.345, 12.139], [8.291, 4.196, 20.529], [6.662, 0.426, 20.865], [3.086, 5.908, 23.083], [3.086, 9.785, 24.557], [10.087, 0.662, 23.081], [10.087, 4.538, 24.558], [3.087, 2.095, 24.612], [6.587, 7.345, 24.61], [8.133, 10.325, 16.682], [1.338, 4.499, 22.601], [6.402, 6.992, 19.293], [10.33, 3.007, 20.274], [8.79, 5.153, 18.713], [3.043, 5.679, 20.948], [7.162, 3.653, 16.468], [8.335, 4.5, 22.602], [8.337, 3.244, 24.185], [1.287, 5.569, 19.028], [10.087, 2.096, 24.609], [3.086, 7.344, 24.608], [4.837, 1.773, 22.795], [10.087, 7.348, 24.609], [2.634, 9.662, 16.959], [1.409, 7.77, 15.278], [9.998, 5.557, 20.974], [8.335, 9.749, 22.597], [3.109, 8.321, 20.648], [9.954, 0.408, 20.957], [1.474, 8.15, 18.783], [2.971, 3.136, 20.415], [8.336, 7.024, 22.794], [9.894, 4.69, 16.072], [4.816, 5.609, 19.186], [4.596, 9.785, 16.886], [10.075, 7.51, 17.3], [6.465, 3.137, 20.854], [6.111, 2.07, 15.394], [6.586, 0.659, 23.085], [5.171, 3.236, 18.646], [10.2, 8.412, 20.621], [10.086, 9.788, 24.551], [1.338, 8.495, 24.181], [4.836, 9.746, 22.6], [1.338, 1.776, 22.794], [6.357, 1.71, 19.246], [1.388, 4.288, 20.565], [4.838, 4.497, 22.599], [6.588, 2.095, 24.611], [6.587, 9.786, 24.556], [4.837, 8.492, 24.183], [4.551, 8.158, 15.636], [8.336, 1.776, 22.793], [3.086, 0.659, 23.085], [10.136, 6.908, 19.176], [1.336, 7.025, 22.793], [1.403, 9.58, 20.443], [10.086, 5.91, 23.085], [4.838, 3.244, 24.183], [3.288, 5.635, 17.25], [4.893, 4.69, 17.097], [6.773, 8.89, 16.69], [1.083, 0.473, 18.973], [10.072, 1.045, 13.747], [5.204, 5.558, 15.335], [4.686, 8.141, 18.745], [4.479, 3.212, 16.122], [8.659, 0.022, 18.779], [0.936, 8.737, 16.673], [4.861, 0.157, 18.918], [8.132, 8.646, 12.252], [4.638, 9.53, 20.439], [6.316, 8.499, 20.711], [9.952, 2.232, 17.388], [8.842, 3.877, 17.224], [7.272, 7.221, 14.217], [4.874, 0.538, 15.461], [10.118, 10.026, 16.128], [3.155, 0.254, 20.989], [7.857, 0.949, 15.09], [3.058, 8.64, 12.185], [6.078, 7.174, 15.67], [10.035, 1.45, 19.156], [1.632, 5.263, 14.801]]}, "structure_after_r2SCAN": {"cell_angstrom": [10.5, 10.5, 30.0], "elements": "O O Si O O O O O O Si Si Si Si O O Si O Si O O O Si Si O O Si O O Si O O O O Si O Si Si O O Si O O O O O O O O Si O O O Si O O O O Si Si Si Si O Si Si O O O O O Si O O Hf O O Hf O Hf Hf O O O Hf Hf O O Hf O Hf O Hf O O O Hf O Hf O O O O O Hf O O O O O O O O O O O O O O O O Hf O O Hf Hf O O O Hf O O Hf Hf O O O Hf O O Hf Hf O Hf Hf Hf O Nb O O Ba O O O O Nb O O Nb O O Nb O O O O O O Nb Nb Ba", "tags": "1100100101001000111011101110101010011110011010010110010101100001001110102121212121212111222222121111122122221112111121111112112222112222122121221111111111111111111111111", "positions_angstrom": [[0.124, 3.401, 13.185], [4.442, 8.255, 10.046], [0.344, 5.976, 6.315], [9.718, 9.804, 5.504], [3.608, 1.995, 9.891], [4.152, 6.838, 8.002], [7.251, 0.693, 5.388], [3.728, 6.128, 11.807], [0.529, 8.757, 7.623], [8.154, 0.943, 10.591], [0.458, 9.596, 8.995], [3.5, 6.407, 6.575], [7.055, 7.461, 12.634], [6.832, 5.11, 6.865], [0.654, 3.058, 8.047], [5.507, 4.121, 6.734], [7.035, 0.022, 9.836], [9.479, 8.816, 11.359], [7.969, 5.695, 9.25], [6.113, 8.684, 8.008], [0.701, 2.682, 10.644], [4.465, 3.378, 9.627], [8.608, 5.903, 10.743], [4.323, 5.068, 6.118], [0.416, 9.099, 12.227], [1.843, 9.534, 11.572], [7.406, 1.864, 11.701], [5.189, 3.599, 8.242], [0.112, 2.07, 9.255], [5.562, 2.706, 5.862], [7.344, 6.13, 11.766], [8.28, 10.356, 7.591], [5.984, 3.017, 13.565], [6.818, 10.139, 8.275], [4.544, 0.043, 5.472], [3.329, 1.768, 11.497], [2.91, 4.8, 11.337], [4.768, 1.301, 12.095], [9.617, 9.132, 9.729], [5.759, 1.071, 6.025], [3.595, 9.379, 7.622], [5.523, 7.926, 12.404], [5.566, 3.47, 10.836], [9.48, 6.137, 7.245], [1.344, 5.103, 11.607], [8.721, 3.647, 7.596], [3.735, 7.748, 5.613], [1.724, 9.284, 9.977], [0.486, 8.895, 5.988], [9.014, 1.866, 9.562], [9.616, 7.122, 11.04], [1.92, 6.02, 6.793], [4.563, 8.34, 8.426], [9.347, 4.504, 11.087], [1.916, 9.595, 5.544], [6.007, 6.282, 17.276], [0.292, 7.362, 5.419], [4.177, 7.693, 11.549], [5.948, 2.456, 12.068], [8.717, 0.44, 6.12], [3.476, 9.358, 5.994], [0.119, 4.393, 5.837], [10.071, 3.192, 6.831], [0.215, 3.887, 11.674], [9.642, 1.796, 6.118], [0.574, 0.648, 8.619], [7.75, 2.668, 19.075], [2.214, 0.628, 11.858], [3.357, 4.559, 9.81], [8.234, 5.179, 7.732], [9.164, 0.104, 11.518], [5.866, 0.78, 7.621], [6.114, 5.899, 22.997], [6.339, 1.22, 17.256], [4.366, 7.012, 22.706], [2.564, 6.76, 19.039], [6.113, 4.526, 24.469], [4.263, 4.134, 20.418], [0.867, 3.235, 24.097], [6.341, 5.69, 20.737], [2.616, 4.526, 24.468], [7.774, 7.772, 19.215], [7.866, 8.486, 24.093], [7.856, 9.406, 20.447], [0.868, 9.741, 22.51], [3.078, 3.316, 12.108], [7.82, 4.218, 20.444], [6.169, 0.423, 20.781], [2.614, 5.899, 22.995], [2.615, 9.776, 24.469], [9.616, 0.652, 22.993], [9.615, 4.529, 24.47], [2.616, 2.085, 24.524], [6.116, 7.335, 24.522], [7.708, 10.353, 16.602], [0.867, 4.49, 22.513], [5.931, 7.022, 19.196], [9.954, 2.982, 20.121], [8.325, 5.15, 18.631], [2.58, 5.697, 20.862], [6.747, 3.723, 16.356], [7.864, 4.49, 22.514], [7.866, 3.235, 24.097], [0.839, 5.56, 18.934], [9.616, 2.087, 24.521], [2.615, 7.335, 24.52], [4.366, 1.764, 22.707], [9.616, 7.338, 24.521], [2.185, 9.598, 16.85], [0.921, 7.718, 15.204], [9.539, 5.536, 20.891], [7.864, 9.74, 22.509], [2.67, 8.33, 20.546], [9.477, 0.414, 20.873], [1.003, 8.139, 18.7], [2.554, 3.161, 20.307], [7.865, 7.015, 22.706], [9.558, 4.566, 16.064], [4.351, 5.657, 19.1], [4.126, 9.769, 16.763], [9.584, 7.496, 17.231], [6.002, 3.128, 20.782], [5.733, 2.103, 15.317], [6.115, 0.65, 22.996], [4.782, 3.3, 18.541], [9.744, 8.407, 20.547], [9.615, 9.778, 24.463], [0.867, 8.485, 24.093], [4.365, 9.737, 22.512], [0.867, 1.767, 22.706], [5.916, 1.733, 19.154], [0.958, 4.286, 20.473], [4.366, 4.488, 22.511], [6.116, 2.085, 24.523], [6.116, 9.776, 24.468], [4.366, 8.483, 24.095], [4.219, 8.225, 15.435], [7.865, 1.766, 22.705], [2.615, 0.65, 22.997], [9.671, 6.894, 19.094], [0.865, 7.015, 22.704], [0.953, 9.554, 20.351], [9.615, 5.901, 22.997], [4.366, 3.234, 24.095], [2.863, 5.708, 17.143], [4.474, 4.758, 16.98], [6.341, 8.913, 16.672], [0.613, 0.411, 18.862], [9.754, 1.073, 13.767], [4.823, 5.637, 15.233], [4.226, 8.186, 18.644], [4.061, 3.305, 15.987], [8.17, 0.006, 18.726], [0.464, 8.695, 16.587], [4.434, 0.189, 18.794], [8.121, 8.62, 12.319], [4.192, 9.562, 20.318], [5.839, 8.497, 20.635], [9.383, 2.086, 17.267], [8.404, 3.828, 17.164], [7.115, 7.205, 14.256], [4.412, 0.637, 15.453], [9.668, 9.997, 16.047], [2.695, 0.258, 20.887], [7.408, 0.903, 14.982], [3.012, 8.615, 12.184], [5.744, 7.232, 15.557], [9.583, 1.412, 19.071], [1.309, 5.218, 14.742]]}, "run_times": ["melt and quench of 2 cells with the learned potential PET-MAD, 64 runs (169 atoms): 2,236 to 5,344 s each on 4 vCPUs (AMD EPYC, Intel Xeon).", "r²SCAN relaxation, 127 runs (169 atoms): 127 to 1,087 s each on 16 vCPUs (AMD EPYC, Intel Xeon).", "HSE06 single point, 4 runs (169 atoms): 777 to 958 s each on 16 vCPUs (Intel Xeon)."]}